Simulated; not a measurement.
{"material": "amorphous SiO₂/largely crystalline HfO₂ with an oxide layer of 50% Dy and 50% Ta", "family": "dipole layers between amorphous silica and largely crystalline hafnia", "design": {"dopant": "Ta", "codopant": "Dy", "share": 50}, "added_cations_1e14_per_cm2": {"Dy": 3.63, "Ta": 3.63}, "method": "Learned potentials made this structure. NEP89 quenched the two films, and PET-MAD relaxed them, and then, with every mass set to 25 u, melted the middle of the stack at 5000 K, held it at 3200 K for 4.5 ps, cooled it to 1400 K in 9 ps and then to 100 K, and relaxed it. r²SCAN in our DFT code at 500 eV (PAW, Γ point, dipole correction) then relaxed it for up to 12 steps, towards 0.12 eV/Å. Atoms tagged 0 stayed where the potentials put them, and those tagged 2 moved as one body. The undoped stacks' and crystalline oxides' values were calculated beforehand in our DFT code, with the same PAW files. A threshold shift is the vacuum step of a blank, which is the same stack with a layer of HfO₂, less this stack's. The learned potential is poor for open 4f shells, so it melted Y in place of Dy, and only the DFT relaxation tells the two apart. There Dy is trivalent, with its 4f electrons held in the core, so their levels are left out of the gap.", "check_against_measurements": "This method missed its check: for six elements, differences between mean shifts were 0.32 V off, where 0.25 was allowed and predicting no change gives 0.44. That supports a large change's direction, and not its size. The other quantities are unchecked. Measured with Dy alone, in other stacks: about −0.25 V from a 1 nm cap, of which an unknown share reached the interface (Van Elshocht et al., Journal of Vacuum Science and Technology B 27, 209, 2009).", "limits": "There is no silicon channel, gate metal or fixed charge, and the layer was put at the interface by hand. The potentials have no explicit long-range electrostatics. PET-MAD's energies favour large dipoles more than r²SCAN's do, so it probably exaggerates differences between layers. The slab's free faces can set its gap. The melt's height is fixed by an assumed volume for each oxide, which the added thickness mostly repeats.", "note": "This is one small glass. Its step scatters from glass to glass by 0.6 to 1.2 V, depending on the layer, so only the mean of many is a prediction. A state's shares are as our DFT code divides it among the atoms, and another division would give other shares.", "caution": "Some of these results are doubtful; see the notes after them.", "zero_of_the_shifts": "The blank only adds HfO₂ to HfO₂, which should shift nothing, yet its vacuum step lies 0.26 ± 0.05 V from that of the stack with no layer, for an unknown cause. So the zero of these shifts is unsure by about that much, and those from the blank were mostly more negative than the measured ones. This layer's mean shift is negative from the blank and positive from the stack with no layer, so the calculation doesn't show which way it moves a threshold.", "threshold_shift_of_all_cells_V": {"mean": -0.116, "standard_error": 0.074, "cells": 128, "mean_from_the_stack_with_no_layer": 0.149}, "r2SCAN": {"vacuum_step_hafnia_less_silica_eV": -0.593, "slab_gap_eV": 4.088, "highest_filled_state_shares": {"O": 0.96, "Si": 0.0, "Hf": 0.03, "Ta": 0.0, "Dy": 0.0}, "lowest_empty_state_shares": {"O": 0.38, "Si": 0.01, "Hf": 0.17, "Ta": 0.42, "Dy": 0.02}, "threshold_shift_V": -1.025, "largest_force_left_eV_per_angstrom": 0.114, "dopants": {"Dy": {"effective_coordination_number": 5.38, "oxygen_bond_angstrom": 2.267, "share_of_its_oxygens_on_Si": 0.48, "share_of_its_oxygens_on_Hf": 0.48}, "Ta": {"effective_coordination_number": 5.22, "oxygen_bond_angstrom": 1.948, "share_of_its_oxygens_on_Si": 0.23, "share_of_its_oxygens_on_Hf": 0.73}}, "Si_O_Si_bridges": 43, "oxygens_on_one_Si": 10, "O_O_bonds": 0}, "structure_from_the_learned_potentials": {"cell_angstrom": [10.5, 10.5, 30.0], "elements": "O O O O O O Si Si O Si Si O Si Si O O O Si O O O O O Si O Si O O O O O O Si O O Si Si Si O Si O O O O Si O O O Si O O Si Si Si O Si O O O Si O Si O O O Si O O O Si O O O Hf O Hf O O Hf O O O O O Hf Hf O O O O O O Hf O Hf O O O O Hf O O O O O O Hf Hf Hf Hf O O Hf O O O Hf Hf O O O Hf O O O Hf Hf Hf O Hf O O O Hf Hf O O Hf O O O O O Hf Ta Dy O O O Ta O O O O Ta O O O Ta O O O Dy O O Dy O Dy", "tags": "010010110101110000001111100001100101110110010101000011100010001111111111211221122212122212112112111122211112121122222122212122222121121112112111111111111111111111111111", "positions_angstrom": [[6.141, 8.973, 7.623], [0.147, 3.802, 12.188], [9.391, 1.949, 9.383], [10.166, 5.298, 6.577], [0.765, 7.692, 10.188], [6.963, 2.756, 8.736], [8.355, 3.192, 9.464], [1.287, 0.428, 13.989], [1.742, 6.793, 5.805], [4.36, 8.552, 10.701], [8.683, 5.002, 7.183], [8.846, 0.448, 11.426], [9.079, 3.564, 12.374], [5.085, 1.547, 15.175], [5.403, 3.307, 6.778], [3.148, 7.397, 7.982], [1.824, 9.548, 8.306], [3.17, 6.574, 6.577], [3.683, 3.306, 8.756], [4.172, 9.455, 9.372], [5.437, 7.402, 10.361], [8.895, 2.275, 13.387], [8.573, 7.251, 12.484], [3.16, 4.079, 10.228], [3.088, 7.693, 11.153], [0.199, 6.823, 6.327], [8.494, 9.266, 6.899], [4.538, 7.1, 5.849], [6.724, 8.22, 5.328], [2.48, 2.969, 11.201], [1.937, 4.863, 16.381], [7.877, 6.436, 6.962], [0.592, 8.653, 8.893], [2.085, 5.357, 10.256], [10.077, 9.801, 9.377], [9.036, 0.418, 9.826], [1.768, 6.769, 11.076], [5.401, 7.396, 14.448], [7.638, 0.006, 9.137], [7.469, 6.126, 12.452], [6.127, 6.465, 13.324], [3.407, 5.007, 6.829], [8.854, 4.558, 8.757], [1.416, 8.027, 15.442], [5.357, 8.448, 6.266], [8.242, 4.758, 13.167], [4.016, 9.436, 6.608], [3.976, 8.07, 13.909], [8.147, 7.855, 6.117], [7.968, 3.675, 6.498], [6.979, 1.038, 6.79], [7.304, 10.127, 7.611], [3.88, 9.638, 13.356], [5.55, 5.789, 10.225], [10.046, 6.014, 15.993], [4.506, 4.257, 7.744], [0.11, 7.644, 7.729], [5.345, 5.358, 8.658], [7.722, 10.456, 13.782], [3.329, 9.028, 8.057], [9.567, 7.525, 5.349], [6.842, 2.643, 7.126], [8.218, 3.342, 11.057], [1.467, 1.915, 13.444], [4.666, 9.578, 11.931], [8.896, 0.66, 13.006], [4.47, 4.788, 10.925], [8.856, 8.349, 15.338], [6.969, 5.59, 10.994], [1.68, 3.303, 12.606], [2.27, 9.887, 13.216], [1.342, 0.234, 15.598], [10.323, 3.525, 24.67], [8.602, 7.118, 17.126], [1.441, 5.251, 18.858], [10.321, 10.215, 23.145], [5.072, 9.097, 22.858], [6.847, 5.437, 20.991], [5.064, 6.162, 20.265], [5.071, 6.375, 22.658], [5.072, 3.845, 22.848], [6.819, 3.526, 24.668], [2.767, 2.424, 20.15], [8.571, 9.1, 22.852], [3.512, 8.995, 19.513], [6.821, 4.964, 23.138], [10.324, 6.331, 24.61], [10.319, 1.082, 24.622], [7.714, 2.143, 18.534], [1.57, 9.095, 22.853], [4.31, 5.608, 18.36], [7.322, 5.95, 15.911], [1.57, 7.623, 24.242], [1.575, 8.245, 19.243], [5.832, 1.822, 17.883], [8.572, 3.85, 22.856], [10.418, 10.295, 21.1], [10.322, 5.062, 21.055], [6.28, 0.77, 16.083], [6.875, 9.387, 19.263], [5.079, 1.124, 22.661], [8.571, 6.378, 22.656], [3.318, 8.771, 24.672], [7.015, 10.331, 21.042], [5.393, 8.139, 19.794], [3.325, 7.232, 20.628], [4.664, 2.753, 20.989], [1.571, 2.376, 24.247], [8.732, 6.133, 20.462], [5.071, 7.624, 24.245], [0.872, 2.885, 17.786], [7.271, 8.844, 17.298], [10.324, 4.962, 23.139], [3.322, 6.328, 24.614], [1.576, 6.372, 22.656], [10.32, 8.772, 24.669], [3.321, 10.209, 23.144], [10.139, 9.047, 19.54], [6.821, 6.332, 24.613], [6.822, 8.773, 24.671], [8.572, 1.13, 22.661], [1.284, 1.18, 20.409], [1.573, 3.843, 22.852], [6.807, 6.278, 18.432], [3.323, 3.523, 24.669], [3.322, 4.961, 23.139], [8.57, 7.628, 24.24], [5.073, 2.378, 24.243], [3.324, 1.081, 24.613], [8.18, 1.494, 20.603], [1.567, 1.123, 22.664], [8.353, 7.93, 19.465], [8.692, 0.008, 19.09], [6.822, 10.215, 23.146], [9.657, 1.698, 17.863], [4.916, 3.094, 19.063], [3.784, 4.682, 21.0], [8.572, 2.377, 24.247], [5.295, 0.131, 18.81], [10.032, 2.183, 20.012], [6.826, 1.083, 24.621], [4.697, 6.361, 15.549], [1.227, 6.709, 12.62], [1.438, 6.457, 20.457], [7.668, 9.82, 15.648], [7.644, 3.742, 15.2], [9.389, 5.689, 18.478], [5.894, 2.678, 14.393], [0.818, 0.221, 18.527], [5.77, 5.577, 17.086], [6.644, 2.625, 21.012], [9.29, 3.427, 16.644], [2.438, 4.37, 13.48], [6.202, 8.644, 14.944], [1.389, 9.255, 16.86], [8.984, 0.534, 16.328], [6.176, 3.8, 16.876], [10.208, 8.472, 17.525], [0.207, 4.739, 17.281], [4.206, 2.068, 16.475], [3.133, 9.214, 17.476], [4.372, 0.378, 14.268], [2.475, 6.101, 14.687], [10.292, 10.378, 13.486], [2.997, 10.317, 20.858], [2.921, 3.675, 18.179], [10.281, 7.515, 20.854], [10.178, 7.912, 13.7]]}, "structure_after_r2SCAN": {"cell_angstrom": [10.5, 10.5, 30.0], "elements": "O O O O O O Si Si O Si Si O Si Si O O O Si O O O O O Si O Si O O O O O O Si O O Si Si Si O Si O O O O Si O O O Si O O Si Si Si O Si O O O Si O Si O O O Si O O O Si O O O Hf O Hf O O Hf O O O O O Hf Hf O O O O O O Hf O Hf O O O O Hf O O O O O O Hf Hf Hf Hf O O Hf O O O Hf Hf O O O Hf O O O Hf Hf Hf O Hf O O O Hf Hf O O Hf O O O O O Hf Ta Dy O O O Ta O O O O Ta O O O Ta O O O Dy O O Dy O Dy", "tags": "010010110101110000001111100001100101110110010101000011100010001111111111211221122212122212112112111122211112121122222122212122222121121112112111111111111111111111111111", "positions_angstrom": [[6.141, 8.973, 7.623], [0.182, 3.624, 12.18], [9.391, 1.949, 9.383], [10.166, 5.298, 6.577], [0.772, 7.684, 10.181], [6.963, 2.756, 8.736], [8.355, 3.188, 9.466], [1.394, 0.292, 13.922], [1.742, 6.793, 5.805], [4.396, 8.478, 10.653], [8.683, 5.002, 7.183], [8.862, 0.406, 11.408], [9.113, 3.439, 12.364], [5.205, 1.242, 15.13], [5.403, 3.307, 6.778], [3.148, 7.397, 7.982], [1.824, 9.548, 8.306], [3.17, 6.574, 6.577], [3.683, 3.306, 8.756], [4.172, 9.455, 9.372], [5.502, 7.359, 10.323], [8.91, 2.14, 13.382], [8.576, 7.108, 12.345], [3.157, 4.04, 10.209], [3.119, 7.598, 11.05], [0.199, 6.823, 6.327], [8.494, 9.266, 6.899], [4.538, 7.1, 5.849], [6.724, 8.22, 5.328], [2.501, 2.892, 11.143], [1.966, 4.426, 16.297], [7.877, 6.436, 6.962], [0.592, 8.653, 8.893], [2.064, 5.294, 10.173], [10.077, 9.801, 9.377], [9.039, 0.419, 9.816], [1.784, 6.696, 11.008], [5.363, 7.13, 14.389], [7.638, 0.006, 9.137], [7.494, 5.966, 12.411], [6.128, 6.259, 13.249], [3.407, 5.007, 6.829], [8.854, 4.558, 8.757], [1.255, 7.828, 15.198], [5.357, 8.448, 6.266], [8.287, 4.63, 13.147], [4.016, 9.436, 6.608], [3.951, 7.826, 13.836], [8.147, 7.855, 6.117], [7.968, 3.675, 6.498], [6.979, 1.038, 6.79], [7.304, 10.127, 7.611], [3.912, 9.405, 13.322], [5.556, 5.739, 10.229], [10.066, 5.498, 15.894], [4.506, 4.257, 7.744], [0.11, 7.644, 7.729], [5.345, 5.358, 8.658], [7.858, 10.176, 13.736], [3.329, 9.028, 8.057], [9.567, 7.525, 5.349], [6.842, 2.643, 7.126], [8.228, 3.268, 11.058], [1.609, 1.785, 13.415], [4.731, 9.426, 11.921], [8.945, 0.532, 12.992], [4.444, 4.771, 10.92], [8.882, 7.915, 15.144], [6.975, 5.454, 10.947], [1.736, 3.175, 12.568], [2.316, 9.718, 13.121], [1.455, 0.044, 15.518], [10.244, 2.847, 24.552], [8.656, 6.624, 16.964], [1.453, 4.635, 18.782], [10.242, 9.537, 23.027], [4.993, 8.419, 22.739], [6.75, 4.807, 20.867], [4.954, 5.536, 20.192], [4.992, 5.697, 22.54], [4.993, 3.167, 22.73], [6.741, 2.848, 24.549], [2.829, 1.706, 19.935], [8.492, 8.422, 22.734], [3.33, 8.28, 19.436], [6.742, 4.286, 23.02], [10.245, 5.653, 24.492], [10.24, 0.404, 24.504], [7.846, 1.749, 18.501], [1.492, 8.417, 22.735], [4.287, 5.101, 18.227], [7.29, 5.595, 15.758], [1.492, 6.945, 24.124], [1.448, 7.574, 19.287], [5.992, 1.467, 17.837], [8.493, 3.172, 22.738], [10.33, 9.702, 20.979], [10.204, 4.433, 20.921], [6.45, 0.478, 15.995], [6.773, 8.806, 19.13], [5.0, 0.446, 22.543], [8.492, 5.7, 22.537], [3.24, 8.093, 24.554], [6.991, 9.64, 20.934], [5.256, 7.536, 19.56], [3.24, 6.583, 20.59], [4.653, 2.112, 20.847], [1.492, 1.698, 24.128], [8.631, 5.544, 20.32], [4.992, 6.946, 24.126], [0.91, 2.358, 17.654], [7.318, 8.351, 17.157], [10.245, 4.284, 23.02], [3.243, 5.65, 24.496], [1.497, 5.694, 22.538], [10.241, 8.094, 24.551], [3.242, 9.531, 23.026], [10.057, 8.438, 19.453], [6.742, 5.654, 24.495], [6.743, 8.095, 24.552], [8.494, 0.452, 22.543], [1.282, 0.581, 20.349], [1.494, 3.165, 22.734], [6.862, 5.759, 18.314], [3.244, 2.845, 24.551], [3.244, 4.283, 23.021], [8.492, 6.95, 24.122], [4.994, 1.7, 24.125], [3.245, 0.403, 24.495], [8.202, 0.818, 20.502], [1.489, 0.445, 22.546], [8.291, 7.386, 19.362], [8.624, -0.542, 18.96], [6.743, 9.537, 23.028], [9.696, 1.22, 17.793], [4.976, 2.694, 18.994], [3.695, 4.036, 20.891], [8.493, 1.699, 24.129], [5.456, -0.231, 18.684], [10.075, 1.584, 19.949], [6.747, 0.405, 24.503], [4.669, 6.104, 15.49], [1.232, 6.577, 12.527], [1.314, 5.811, 20.396], [7.744, 9.389, 15.568], [7.709, 3.446, 15.122], [9.441, 5.227, 18.358], [5.973, 2.368, 14.305], [0.81, -0.332, 18.434], [5.766, 5.178, 16.986], [6.606, 1.887, 20.892], [9.317, 2.935, 16.547], [2.483, 4.272, 13.406], [6.181, 8.394, 14.844], [1.267, 8.99, 16.698], [9.171, -0.029, 16.281], [6.266, 3.423, 16.799], [10.231, 7.984, 17.401], [0.25, 4.227, 17.194], [4.315, 1.731, 16.43], [2.931, 8.622, 17.387], [4.42, 0.09, 14.278], [2.378, 5.891, 14.732], [10.388, 10.31, 13.393], [2.944, 9.64, 20.764], [2.981, 3.108, 18.013], [10.149, 6.895, 20.792], [10.218, 7.907, 13.414]]}, "notes_on_the_results": {"known_limit": "Where our DFT code holds a lanthanide's 4f shell in the core, it uses pslibrary's PAW files with an added f projector. That projector was set by agreement with VASP, so a repeat in VASP isn't wholly independent. "}, "run_times": ["melt and quench of 2 cells with the learned potential PET-MAD, 64 runs (168 atoms): 2,017 to 6,355 s each on 4 vCPUs (AMD EPYC, Intel Xeon).", "r²SCAN relaxation in our DFT code, 128 runs (168 atoms): 111 to 1,017 s each on 16 vCPUs (AMD EPYC, Intel Xeon).", "HSE06 single point in our DFT code, 4 runs (168 atoms): 610 to 1,222 s each on 16 vCPUs (AMD EPYC, Intel Xeon)."]}